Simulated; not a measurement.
{"formula": "CaCoSi2O6", "space_group": "C2/c", "property": "effective masses", "method": {"name": "r²SCAN+U without spin–orbit coupling or phonons, as the bare bands' conductivity masses, averaged over each edge's carriers at 300 K", "program": "The DFT code and BoltzTraP2 26.3.1"}, "notes": ["A carrier's mass is the harmonic mean over directions.", "The distance to the next band is the least at one k-point, among the states within 0.1 eV of the edge.", "The moments are held in their order, which a real crystal may have lost at 300 K. Another order, even of nearly the same energy, can halve or double a heavy mass.", "Values are capped at 50 mₑ. A heavier mass is only rough, and the interpolation's noise can make it far too light.", "These masses can depend strongly on the U, and with the same U two codes differed by a quarter in one of our tests. Real carriers in such a crystal may hop as small polarons, which are left out.", "The remaining notes are on the crystal's structure and ground state.", "In our tests on oxides, the gap in r²SCAN with a U missed measured ones by 0.5 eV on average, and was about as often too wide as too narrow.", "r²SCAN+U can choose the wrong magnetic order, or give one to a crystal that really has none."], "caution": "Some of these results are doubtful; see the notes after them.", "values": {"electron_mass_mₑ": "over 50", "electron_masses_by_direction_mₑ": {"along b": "over 50", "at 8° from c": "over 50", "at 8° from the normal to the bc plane": "over 50"}, "electron_density_of_states_mass_mₑ": 37, "effective_density_of_conduction_states_at_300_K_per_cm3": 5.6e+21, "distance_to_the_next_conduction_band_of_its_spin_eV": 0.0, "hole_mass_mₑ": 14, "hole_masses_by_direction_mₑ": {"along c": 6.3, "along b": 19, "normal to the bc plane": "over 50"}, "hole_density_of_states_mass_mₑ": 9.7, "effective_density_of_valence_states_at_300_K_per_cm3": 7.6e+20, "distance_to_the_next_valence_band_of_its_spin_eV": 0.05}, "structure": {"cell": {"a": 9.813, "b": 8.95, "c": 5.263, "beta": 105.63}, "sites": [["Ca", "4e", 0, 0.2016, 0.25], ["Co", "4e", 0, 0.5927, 0.25], ["Si", "8f", 0.213, 0.0927, 0.768], ["O", "8f", 0.1173, 0.4107, 0.1469], ["O", "8f", 0.1387, 0.249, 0.6765], ["O", "8f", 0.1497, 0.0186, 0.0041]], "relaxed_in": "r²SCAN+U (U = 2.3 eV on Co)", "starting_structure": "a measured one from the Crystallography Open Database"}, "ground_state": {"method": "r²SCAN+U", "program": "dft", "energy_above_hull_meV_per_atom": 0, "magnetic_order": "antiferromagnetic"}, "notes_on_the_results": {"notes": ["Electrons: 390 mₑ along b, 590 at 8° from c and 1100 at 8° from the normal to the bc plane, with a harmonic mean of 580. Their density-of-states mass, with all bands and valleys, is 36.7 mₑ. At the edge's own wavevector, the next band of its spin lies 0.02 eV higher. Among the states within 0.1 eV of the edge, that vertical distance falls to zero.", "Holes: 6.28 mₑ along c, 18.8 along b and 1100 normal to the bc plane, with a harmonic mean of 14.1. Their density-of-states mass, with all bands and valleys, is 9.72 mₑ. At the edge's own wavevector, the next band of its spin lies 0.19 eV lower. Among the states within 0.1 eV of the edge, that vertical distance falls to about 0.05 eV.", "The magnetic cell is twice as large as the crystal's primitive cell. That folds the bands, so the next band can be the same one, brought from another wavevector."], "on_the_method": {"known_error": "We have no test on magnets or on bands as narrow as its electrons' and holes', whose masses depend strongly on the functional and the U, and whose real carriers often hop as small polarons."}}, "run_times": {"this_property": ["r²SCAN+U single point with band energies, 5 runs (40 atoms, 84 k-points, spin-polarised): from 45 s (bands at 48 k-points) to 7.0 min (bands at 320 k-points) on 16 vCPUs (AMD EPYC), summing to 12 min.", "BoltzTraP2, band interpolation and Boltzmann transport (40 atoms, 14 bands, 65 irreducible k-points): 6 s on 4 vCPUs (Intel Xeon).", "Together these used 3.2 vCPU-hours."]}}